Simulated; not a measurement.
{"formula": "BaO3", "space_group": "Aea2", "property": "orbital make-up of the electronic states", "method": {"name": "r²SCAN, with Löwdin's projections of the states", "program": "our DFT code", "known_error": "In our tests on 61 crystals, our DFT code and VASP agreed within 0.05 eV on a centre and 1 point on a share nine times in ten, but another choice of orbitals often changes a share by 10 to 60% of itself, and typically moves a centre by 0.1 eV, or by 0.3 for an early metal's d and 0.7 for a metal's p."}, "notes": ["Our DFT code projects the states on free atoms' orbitals, made orthogonal by Löwdin's method, and our own script averages over energy, so counts and shares are approximate.", "A shell's centre is the mean energy of the middle 80% of its filled states, over all its element's atoms, and its marks are the means around their 10% and 90% points. Its count includes its share of the bonds, so a formally empty shell has one too.", "What a shell has below the lowest energy that is counted, as in the 2s bands of N, O and F, is left out, so its count can be short.", "Energies are from the valence-band top, and states are counted down to −12 eV, or −17 for Ba 5p. A shell may have gaps between its marks, so its centre is a mean and needn't be a level. Weight in a distant band can pull a mark far out, and the centre too.", "The shares of the highest filled and the lowest empty state are means over any states that are degenerate with them. Those within 0.3 eV can differ, since a flatter band nearby can outweigh that state.", "The rest of the states lies in shells that aren't named, such as most elements' outer s, or in no orbital, as between the atoms. Most metals' empty p shells aren't projected on, so their neighbours' counts and shares take in part of that weight.", "The empty d shell of Ba is projected on for the shares, and not for the counts.", "The d shell of Ba is wide enough to take in part of the neighbours' states, so its weight in the filled states can be too high.", "These states are calculated without spin–orbit coupling, which would split Ba 5p.", "The remaining notes are on the crystal's structure and ground state.", "The gap in r²SCAN is typically 20 to 30% too narrow, by our tests."], "structure": {"cell": {"a": 5.863, "b": 7.225, "c": 6.33}, "sites": [["Ba", "4a", 0, 0, 0], ["O", "4a", 0, 0, 0.4721], ["O", "8b", 0.093, 0.1436, 0.6061]], "relaxed_in": "r²SCAN", "starting_structure": "a calculated one from the Open Quantum Materials Database"}, "values": {"filled_shells": {"Ba 5p": {"electrons_per_atom": 5.9, "centre_eV": -11.54, "lower_mark_eV": -11.9, "upper_mark_eV": -10.2}, "O 2p": {"electrons_per_atom": 4.4, "centre_eV": -3.85, "lower_mark_eV": -7.3, "upper_mark_eV": -0.7}}, "shares_within_0.3_eV_of_the_valence_band_top_percent": {"O 2p": 95, "Ba 5d": 3, "the rest": 2}, "shares_within_0.3_eV_of_the_conduction_band_bottom_percent": {"O 2p": 48, "Ba 5d": 34, "the rest": 18}, "shares_of_the_highest_filled_state_percent": {"O 2p": 98, "Ba 5d": 1, "the rest": 2}, "shares_of_the_lowest_empty_state_percent": {"O 2p": 42, "Ba 5d": 38, "the rest": 20}}, "ground_state": {"method": "r²SCAN", "program": "our DFT code", "energy_above_hull_meV_per_atom": 103, "magnetic_order": "none"}, "notes_on_the_results": {"notes": ["The highest energy at which Ba 5p holds most of the states is −10.98 eV, and the next band begins 3.30 eV above that."]}, "run_times": {"this_property": ["Our DFT code, r²SCAN single point with density of states, 2 runs (8 atoms, 180 k-points, 1,440-point k-mesh for the density of states): 13 to 14 s each on 16 vCPUs (AMD EPYC).", "Of these, the runs added for the analysis of the shells (methods run: r²SCAN) used 3.7 vCPU-minutes.", "Of these, the runs added for the analysis of the band edges (methods run: r²SCAN) used 3.5 vCPU-minutes.", "A calculation may also rest on runs that weren't added for it."]}}